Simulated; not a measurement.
{"property": "capture of carriers at a defect's level", "host": "α-Al₂O₃", "formula": "Al2O3", "space_group": "R-3c", "defect": "C on a site of O next to N on a site of O", "symbol": "C_O–N_O", "level": "(-1/-2)", "series": ["Capture at the levels of C_O–N_O in α-Al₂O₃", "Capture at the (-1/-2) level of C_O in α-Al₂O₃, alone and with a neighbouring defect", "Capture at the (-1/-2) level of N_O in α-Al₂O₃, alone and with a neighbouring defect"], "method": "Every value is calculated by DFT, and not measured, in our plane-wave PAW DFT code. Each is under its method's name: the screened hybrid HSE06; DD-r²SCAN, which is r²SCAN with a share of 1/ε∞ = 0.322 of unscreened exact exchange; the middle-range hybrid HISS; or plain r²SCAN, whose gap is too narrow. The cell has 190 sites, on r²SCAN's lattice, with one mean-value k-point and smooth cutoffs centred on 510 eV (HSE06 and HISS) and 540 eV (DD-r²SCAN and r²SCAN). Each charge's start came from a search of many sites, shapes and spins in r²SCAN and HSE06, on an earlier build. HSE06 relaxed those starts. To find two states that a downhill path joins, one charge's structure is then given the other charge and relaxed. Each method relaxed both states at those spins, and followed each along the line through the minima, with closed shells kept unpolarised. Lower electronic states were searched for at both minima's structures, and not at the other points. The points take a looser SCF tolerance than the default, which moved a test's energy by under 0.2 meV. Where the carrier leaves its orbital on the defect, the difference of the two curves is extended as a straight line. Levels have Kumagai and Oba's correction (Phys. Rev. B 89, 195205), and count from that method's own band edges. The ions beyond the cell are added, as a second vibration that a point charge displaces, to the relaxation energies, Huang–Rhys factors, light, barriers and cross-sections. Cross-sections follow Alkauskas, Yan and Van de Walle (Phys. Rev. B 90, 075202), on each method's anharmonic curves. All take HSE06's electron–phonon coupling with the bands within 26 meV of the edge, uncorrected for the cell's charge, and a point charge's Sommerfeld factor at HSE06's harmonic mean mass. That analysis is by our own code. There is no spin–orbit coupling, dispersion term, vibrational entropy or narrowing of the gap by vibrations.", "lab_check": {"result": "This kind missed most of the marks that were set before it was compared with measurements. Only its levels passed. The figures are HSE06's, mostly for Si, Ge and GaN, and no gate oxide or silicon nitride was checked.", "levels": "Passed in HSE06 and DD-r²SCAN, and missed in the other two. 55 of 57 were found, and missed by 0.13 eV on average (10% of the gap), and by up to 0.67. DD-r²SCAN's missed by 0.13, HISS's by 0.18 and r²SCAN's by 0.28. Differences within a host missed by 0.14 eV, which is 90% of their mean size, though those over 0.2 eV had the right sign in 93% of pairs. The only three in oxides (Ga₂O₃ and ZnO) were all about 0.4 eV too shallow (34 to 71% of their depth). HSE06's gaps of GaN and AlN are 8% too narrow, and the other hybrids' 5 to 16% too wide. Oxides' gaps may be further off.", "relaxation_energies": "Missed. 20 were too large by 0.17 eV on average (53% of the measured mean), as an offset and not a factor, and the other hybrids' were larger still. In GaN about 0.07 eV of that comes from how the measured ones are defined. Changes within a host were good to 28%, and those over 0.1 eV had the right sign in 96% of pairs. Ten phonon energies were 37% too low, largely as they leave out the ions beyond the cell.", "light": "Missed. All 16 energies were too low, by 0.45 eV on average (17%; DD-r²SCAN's missed by 12% and HISS's by 11%) and by up to 1.3 in ZnO, though changes over 0.2 eV within a host all had the right sign. Ten widths in GaN were within 11% on average, but their order was unreliable.", "cross_sections": "Missed badly. 30 of 44 got a value. The 16 that release under three times their relaxation energy were off by a median factor of 10, and by up to 10⁵. The other 14 were off by a median factor of about 6,000, and by up to 10¹⁰ or more, nearly all too low, as were all 7 at attractive centres.", "barriers": "Missed. The cross-sections' own had a value for only 11, which missed by 0.02 eV on average, or as much as their size. Of the 16 classical barriers on the curves, 8 were under 0.1 eV, and the rest were 0.12 to 2.3 eV. So a high barrier or a small cross-section here doesn't show that the real capture is slow."}, "known_error": "A random sample, of 69 levels of 25 defects, was repeated in HSE06 in a cell about twice as large, at one k-point. In gaps over 2 eV the levels moved by 0.3% of the gap on average, the relaxation energies by 1.5% of their mean and the barriers by 5% of theirs. In narrower gaps those were 1.3%, 7% and 27%, the last mostly in a few cases. Cross-sections typically moved under twofold, but at worst by over 10⁵ (in Ge). By the later, fuller set of those repeats, about one in nine distances between the minima, and one in seven Huang–Rhys factors, moved by 10% or more. Searching 26 crossings in all coordinates changed their barriers by about 20% of their mean, and lowered 5 by over 0.1 eV. In a small cell, VASP's HSE06 repeated 172 sums of the two relaxation energies to 0.3% of their mean in the wider gaps, and to 0.5% in the narrower. In one more it ended in another electronic state, and was 55% higher. A barrier that rests on an extended curve is rough. Searching 61 defects again, with three times the random moves, found a lower state at 7 of their 183 stable charges (4%).", "definitions": "Q is the mass-weighted distance along the straight line from the higher charge's minimum (x = 0) to the lower's (x = 1). A charge's relaxation energy is its energy at the other's structure above its own minimum. Its phonon energy is from the cell's curvature along Q about that minimum, and its Huang–Rhys factor counts the phonons in its relaxation. A barrier on the curves is the least classical energy at which the two states meet, with the carrier at its band's edge. Tunnelling or a crossing off the line can make a real activation energy far lower, and a repulsive centre's field adds to it. Marcus's is (released − λ)²/4λ, for the mean relaxation energy λ, where the two are within twofold. A capture is inverted if it releases more than the final charge's relaxation energy. Light's energies are vertical ones, between the level and that band's edge. They're given where they lie in the gap and both charges keep the carrier on the defect, and don't show that it glows. A width is at half height, for a Gaussian. It takes one vibration along the line for all those in the cell, and so is narrower than they would give wherever soft and stiff ones both take part. A cross-section is for direct capture by many phonons alone, into one final structure, and is the coefficient over √(3kT/m), with the density-of-states mass. It leaves out capture through excited or hydrogen-like states, other vibrations, Auger capture and light, so a real one can be far larger. The carrier is taken to be in its band, though many oxides trap holes by themselves. A host's atom between the sites, with an empty site beside it, has sometimes just swung aside by about 1 Å, with its bonds whole. A small v is a vacancy.", "notes_with_values_in_HSE06_unless_they_name_another_method": ["Some of these results are doubtful; see the notes after them."], "band_gap_eV": {"HSE06": 8.11, "DD-r²SCAN": 10.15, "HISS": 9.45, "r²SCAN": 7.15}, "level_above_valence_band_eV": {"HSE06": 5.02, "DD-r²SCAN": 5.91, "HISS": 5.58, "r²SCAN": 4.1}, "distance_between_the_minima_u½Å": {"HSE06": 3.37, "DD-r²SCAN": 3.38, "HISS": 3.49, "r²SCAN": 3.13}, "longest_move_of_an_atom_Å": {"HSE06": 0.58, "DD-r²SCAN": 0.58, "HISS": 0.6, "r²SCAN": 0.53}, "part_of_each_relaxation_energy_from_ions_beyond_the_cell_eV": 0.39, "states": [{"charge": -1, "net_spin_μB": 0, "structure_in_HSE06": "One N lies 0.59 Å from a 4-fold site of O, with 1 C at 1.77 Å and 3 Al at 1.83 to 1.92 Å. One C lies 0.40 Å from a 4-fold site of O, with 1 N at 1.77 Å and 4 Al at 1.90 to 2.08 Å. Those two atoms are 1.77 Å apart.", "relaxation_energy_eV": {"HSE06": 1.86, "DD-r²SCAN": 1.91, "HISS": 1.96, "r²SCAN": 1.65}, "phonon_energy_meV": {"HSE06": 53, "DD-r²SCAN": 53, "HISS": 57, "r²SCAN": 45}, "Huang_Rhys_factor": {"HSE06": 31.0, "DD-r²SCAN": 32.0, "HISS": 31.0, "r²SCAN": 31.0}}, {"charge": -2, "net_spin_μB": 1, "structure_in_HSE06": "One N lies on a 4-fold site of O, with 4 Al at 1.82 to 1.90 Å. One C lies on a 4-fold site of O, with 4 Al at 1.88 to 1.98 Å. Those two atoms are 2.73 Å apart.", "relaxation_energy_eV": {"HSE06": 3.95, "DD-r²SCAN": 4.27, "HISS": 4.45, "r²SCAN": 3.64}, "phonon_energy_meV": {"HSE06": 64, "DD-r²SCAN": 65, "HISS": 66, "r²SCAN": 63}, "Huang_Rhys_factor": {"HSE06": 60.0, "DD-r²SCAN": 63.0, "HISS": 65.0, "r²SCAN": 55.0}}], "electron_capture": {"reaction": "C_O–N_O(-1) + e⁻ → C_O–N_O(-2)", "centre": "repulsive", "energy_released_eV": {"HSE06": 3.09, "DD-r²SCAN": 4.24, "HISS": 3.87, "r²SCAN": 3.05}, "barrier_rests_on_an_extended_curve_in": "HSE06", "barrier_on_the_curves_eV": {"HSE06": 0.05, "DD-r²SCAN": 0.0, "HISS": 0.03, "r²SCAN": 0.02}, "absorbed_light_that_frees_the_carrier_eV": {"HSE06": 4.95, "DD-r²SCAN": 6.15, "HISS": 5.83, "r²SCAN": 4.7}, "doubts_on_the_cross_section": "With the coupling at C_O–N_O(-1) instead, HSE06 gives 2.4e-16 cm², though that coupling may be another orbital's.", "direct_multiphonon_cross_section_at_300_K_cm²": {"HSE06": 1.4e-18, "DD-r²SCAN": 8.2e-18, "HISS": 4.2e-18, "r²SCAN": 3.3e-18}, "its_range_among_the_hybrids_in_decades": 0.8, "in_HSE06": {"coupling_eV_per_u½Å": 0.01, "coupling_taken_at": "C_O–N_O(-2)", "Sommerfeld_factor_at_300_K": 0.011, "coefficient_at_300_K_cm³_per_s": 2.7e-11, "cross_section_cm²": {"150 K": 2.9e-19, "450 K": 3.2e-18}, "its_activation_energy_near_300_K_eV": 0.06}}, "hole_capture": {"reaction": "C_O–N_O(-2) + h⁺ → C_O–N_O(-1)", "centre": "attractive", "energy_released_eV": {"HSE06": 5.02, "DD-r²SCAN": 5.91, "HISS": 5.58, "r²SCAN": 4.1}, "barrier_on_the_curves_eV": {"HSE06": "over 2.5", "DD-r²SCAN": "not found, as the level stops moving", "HISS": "not found, as the level stops moving"}, "emitted_light_eV": {"HSE06": 3.16, "DD-r²SCAN": 4.0, "HISS": 3.62, "r²SCAN": 2.45}, "its_width_at_0_K_eV": {"HSE06": 0.61, "DD-r²SCAN": 0.62, "HISS": 0.61, "r²SCAN": 0.61}, "doubts_on_the_cross_section": "An attractive centre often captures much faster through its hydrogen-like states.", "direct_multiphonon_cross_section_at_300_K_cm²": {"HSE06": "under 1e-24", "r²SCAN": 4e-24}, "in_HSE06": {"coupling_eV_per_u½Å": 0.072, "coupling_taken_at": "C_O–N_O(-2)", "Sommerfeld_factor_at_300_K": 31.0}}, "agreement_between_methods": {"the_level_lies": {"in the gap's upper half": "HSE06, DD-r²SCAN, HISS and r²SCAN"}, "the_lower_barrier_on_the_curves_is": {"the electron's": "HSE06 and r²SCAN"}, "the_electron's_capture_is": {"not inverted": "HSE06, DD-r²SCAN, HISS and r²SCAN"}, "the_hole's_capture_is": {"inverted": "HSE06, DD-r²SCAN, HISS and r²SCAN"}, "range_of_λ_among_the_hybrids_as_percent_of_its_mean": 10}, "atoms_in_HSE06": {"orbital_that_takes_the_carrier": "By Löwdin's projections at x = 0.4 and one k-point, which can make like atoms differ, it has 52% on C1 (mostly p), 22% on N1 (mostly p) and 6% on Al7 (mostly p), and 1% on the half of the atoms that is furthest from the defect.", "bonds_and_near_distances_that_change_most_Å_from_-1_to_-2": ["Al7–N1 2.587 → 1.901", "O2–Al1 1.878 → 2.028", "Al1–O1 2.293 → 2.161", "Al6–C1 2.084 → 1.954", "Al7–O4 1.820 → 1.921", "O3–Al8 2.019 → 1.924"], "columns": "atom | place at x = 0, in Å from the defect's middle | move to x = 1, in Å | moments at x = 0 and 1, in μB | Bader charges likewise", "nearest_atoms": ["N1 | -0.54 -0.04 0.70 | -0.34 0.10 0.45 | 0.00 0.07 | -1.95 -2.39", "C1 | 0.54 0.04 -0.70 | 0.26 0.10 -0.30 | 0.00 0.56 | -2.02 -2.37", "Al1 | 0.22 1.60 0.38 | -0.10 -0.19 -0.03 | 0.00 0.05 | 2.55 2.54", "Al2 | 0.11 -1.32 1.91 | -0.06 0.03 0.04 | 0.00 0.01 | 2.56 2.56", "Al3 | 0.01 -1.41 -1.81 | 0.03 0.04 -0.02 | 0.00 0.05 | 2.54 2.54", "Al4 | -2.20 0.07 -0.23 | -0.04 0.00 0.08 | 0.00 0.01 | 2.57 2.57", "Al5 | 2.40 0.00 -0.10 | 0.06 0.02 -0.02 | 0.00 0.05 | 2.54 2.54", "Al6 | -0.07 1.34 -2.21 | 0.03 0.03 -0.06 | 0.00 0.05 | 2.56 2.56", "O1 | -1.54 1.53 -1.08 | 0.04 -0.04 0.03 | 0.00 0.00 | -1.73 -1.74", "Al7 | -2.39 0.04 2.50 | 0.12 0.00 -0.06 | 0.00 0.01 | 2.58 2.57", "O2 | 0.78 2.79 -0.95 | 0.00 -0.01 -0.03 | 0.00 0.00 | -1.74 -1.73", "O3 | -1.57 1.50 3.29 | -0.04 0.05 0.07 | 0.00 0.00 | -1.73 -1.73", "O4 | -4.00 -0.07 3.34 | 0.03 -0.01 -0.01 | 0.00 0.00 | -1.73 -1.73", "Al8 | -2.33 2.79 4.66 | 0.00 0.00 0.00 | 0.00 0.00 | 2.59 2.58"]}, "curves_in_HSE06": {"columns": "x | Q in u½Å | the cell's energy in eV above its own minimum, of C_O–N_O(-1) | of C_O–N_O(-2). Brackets mark a point that the curve leaves out, as one charge's electrons are changing their state there or before it, and a dash one that wasn't obtained.", "points": ["-0.53 | -1.80 | 2.693 | –", "-0.44 | -1.47 | 1.473 | –", "-0.32 | -1.09 | 0.631 | –", "-0.25 | -0.84 | 0.326 | (4.228)", "0.00 | 0.00 | 0.000 | (3.557)", "0.20 | 0.67 | 0.104 | 2.452", "0.40 | 1.35 | 0.329 | 1.456", "0.60 | 2.02 | 0.617 | 0.693", "0.80 | 2.69 | 0.974 | 0.190", "1.00 | 3.37 | 1.463 | 0.000", "1.18 | 3.96 | 2.105 | 0.187", "1.31 | 4.41 | 2.817 | 0.637", "1.44 | 4.85 | 3.824 | 1.445", "1.56 | 5.27 | 5.172 | 2.656"]}, "host_crystal": {"primitive_cell_Å": ["-4.7596 0.0000 0.0000", "2.3798 -4.1219 0.0000", "-2.3798 1.3740 4.3321"], "supercell_matrix": [[-2, -3, -1], [0, 2, -1], [3, 0, -1]], "nearest_image_Å": 12.7, "means_over_directions_in_r²SCAN": {"optical_permittivity": 3.1, "static_permittivity": 10.1, "mean_longitudinal_optical_phonon_meV": 108}, "masses_of_one_band_and_valley_in_HSE06": {"electron": {"density_of_states": 0.38, "harmonic_mean": 0.38}, "hole": {"density_of_states": 2.1, "harmonic_mean": 0.9}}}, "notes_on_the_results": {"notes_with_values_in_HSE06_unless_they_name_another_method": ["At the other charge's structure C_O–N_O(-1) has a lower electronic state than the one whose values are given: by 0.17 eV in DD-r²SCAN (net spin 0 μB), 0.09 eV in HISS (net spin 0 μB) and 0.10 eV in r²SCAN (net spin 0 μB).", "In the search for starts this pair at -2 lay above its separated parts at every Fermi level, so there it isn't bound, and would last only while they can't move.", "In HSE06 the bound on the hole's barrier holds only on this straight line. Two parabolas with the mean relaxation energy would cross at under half that height, so a bent path may be far lower.", "In HSE06 the carrier changes its orbital on the defect between the minima. The curves keep to one orbital, so barriers beyond that change are less sure.", "In DD-r²SCAN and HISS the level stops moving along the line before it reaches the valence band. An excited state, which an extended curve may follow, or other motions could still take it there, so this doesn't show that holes are captured slowly."]}, "run_times": ["HSE06 relaxation and search for lower electronic states in our DFT code, 3 runs (190 atoms): 18 to 28 s each on one H100.", "HSE06 in our DFT code: both charges' relaxations, the points of both curves, and the searches for lower electronic states (190 atoms): 179 s on one H100.", "HSE06 relaxation of the perfect supercell, and band edges in the primitive cell, in our DFT code (190 atoms): 22 s on one H200.", "HSE06 electron–phonon couplings with the band edges in our DFT code (190 atoms): 102 s on one H100.", "DD-r²SCAN in our DFT code: both charges' relaxations, the points of both curves, and the searches for lower electronic states (190 atoms): 223 s on one H100.", "DD-r²SCAN relaxation of the perfect supercell, and band edges in the primitive cell, in our DFT code (190 atoms): 14 s on one H200.", "HISS in our DFT code: both charges' relaxations, the points of both curves, and the searches for lower electronic states (190 atoms): 271 s on one H100.", "HISS relaxation of the perfect supercell, and band edges in the primitive cell, in our DFT code (190 atoms): 28 s on one H200.", "r²SCAN in our DFT code: both charges' relaxations, the points of both curves, and the searches for lower electronic states (190 atoms): 793 s on 32 vCPUs (AMD EPYC 9755).", "r²SCAN relaxation of the perfect supercell, and band edges in the primitive cell, in our DFT code (190 atoms): 12 s on 32 vCPUs (AMD EPYC)."]}